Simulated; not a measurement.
{"formula": "YCoIn4", "space_group": "Pmma", "property": "magnetic ground state among collinear orders", "method": {"name": "r²SCAN", "program": "dft", "known_error": "On metals of V to Ni other than oxides and halides in our tests, it told rightly whether a magnet has a net moment or is an antiferromagnet in 82 of 96, made strong magnets' net moments 14% too large on average, and gave moments to 13 of 22 that have no magnetic order. Its competing phases and elements may have used any of our builds. Put on one zero, their energies agreed within 0.13 meV per atom in nine of ten, but about one magnetic run in fifty ended in another state."}, "notes": ["The moments are spins alone, and a site's is that within a sphere whose radius is about 0.4 of its atom's shortest bond.", "r²SCAN puts the magnetic metals Cr, Fe and Co too low in energy beside many of their compounds, so one that has been made can seem unstable, most of all where that element is among its competing phases.", "Plain r²SCAN's moments in the antiferromagnetic metals that we tested were about right where the measured ones are large, but 1 to 2 μB too high where those are about 2 μB or less. Plain r²SCAN also gives moments, small or large, to many metals that have no magnetic order."], "caution": "Some of these results are doubtful; see the notes after them.", "values": {"magnetic_order": "antiferromagnetic", "kind_of_order_is_decided_in_this_method": true, "net_moment_μB_per_formula_unit": 0.0, "site_moments_μB": {"Co": [0.79, -0.79]}, "list_of_orders": [{"order": "the ground state's order (spins opposed in all of the Co–Co pairs at 4.25 Å, none at 5.08 Å and none at 6.08 Å)", "energy_meV_per_magnetic_atom": -11.8}, {"order": "spins opposed in none of the Co–Co pairs at 4.25 Å, all at 5.08 Å and all at 6.08 Å (0.6 μB on Co)", "energy_meV_per_magnetic_atom": -3.2}, {"order": "no moments", "energy_meV_per_magnetic_atom": 0}]}, "structure": {"cell": {"a": 8.438, "b": 4.257, "c": 7.229}, "sites": [["Y", "2e", 0.25, 0, 0.3953], ["Co", "2e", 0.25, 0, 0.8027], ["In", "2a", 0, 0, 0], ["In", "2f", 0.25, 0.5, 0.0644], ["In", "4j", 0.0705, 0.5, 0.6829]], "relaxed_in": "r²SCAN", "starting_structure": "a calculated one from the Alexandria database"}, "ground_state": {"method": "r²SCAN", "program": "dft", "energy_above_hull_meV_per_atom": 104}, "notes_on_the_results": {"notes": ["By their coarse meshes of k-points, the list's energies can be several meV off.", "Spins are opposed in all of the Co–Co pairs at 4.26 Å and in none at 5.09 Å. The spins form alternating (010) layers, 4.3 Å apart. Only some starts reach its moments, and DFT often gives such a metal moments that the real one lacks, so this one's may not be real.", "This is the lowest state found from 15 collinear starts. The list's distances and energies, per Co, are from rougher runs with fewer k-points, on the structure relaxed from parallel spins. With the two compared states relaxed and with the full k-points, this state lies 10.1 meV per Co below the state without moments."]}}